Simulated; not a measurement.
{"formula": "LaPdBi", "space_group": "F-43m", "property": "the elastic constants, and the bulk, shear and Young's moduli", "method": {"name": "small strains, starting from the crystal as relaxed in PBE+D3", "program": "our DFT code", "run_in": "PBE+D3", "as_run": ["Our DFT code strained the relaxed crystal, in PBE+D3."], "in_general": "The cell is strained slightly along each independent direction, its atoms are relaxed, and the elastic constants are read from the stresses, in the ground state's own method and magnetic order. The moduli are Hill's means for a dense polycrystal at 0 K. They say how a perfect crystal gives at first, and nothing of when it yields or breaks. Our DFT code, VASP or ABINIT gives the forces and stresses, and our own scripts fit the constants to them. Outside our DFT code they also relax the atoms, and they correct VASP's stress for its cutoff."}, "notes": ["Our DFT code strained the relaxed crystal, in PBE+D3."], "values": {"bulk_modulus_in_GPa": 78, "shear_modulus_in_GPa": 36, "Young's_modulus_in_GPa": 92}, "structure": {"cell": {"a": 6.862}, "sites": [["La", "4a", 0, 0, 0], ["Pd", "4c", 0.25, 0.25, 0.25], ["Bi", "4b", 0.5, 0.5, 0.5]], "relaxed_in": "PBE+D3", "starting_structure": "a calculated one from the Materials Project"}, "notes_on_the_results": {"notes": ["Elastic constants in GPa (atoms relaxed under strains of about 1%): C₁₁ = 138, C₁₂ = 48.1, C₄₄ = 30.4.", "A polycrystal, by Hill's mean: bulk modulus 77.9 GPa, shear modulus 35.5 GPa, Young's modulus 92.5 GPa, Poisson's ratio 0.30."]}, "run_times": {"this_calculation": ["Our DFT code, PBE+D3 relaxation in a fixed cell for the elastic constants, 2 runs (3 atoms, 15×15×15 k-mesh): 33 s (4 steps) and 37 s (5 steps) on 16 vCPUs (AMD EPYC)."]}}